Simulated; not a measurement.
{"formula": "Cs2AgBiCl6", "space_group": "Fm-3m", "property": "the elastic constants, and the bulk, shear and Young's moduli", "method": {"name": "small strains, starting from the crystal as relaxed in r²SCAN+D3", "program": "our DFT code", "run_in": "r²SCAN+D3", "as_run": ["Our DFT code strained the relaxed crystal, in r²SCAN+D3."], "in_general": "The cell is strained slightly along each independent direction, its atoms are relaxed, and the elastic constants are read from the stresses, in the ground state's own method and magnetic order. The moduli are Hill's means for a dense polycrystal at 0 K. They say how a perfect crystal gives at first, and nothing of when it yields or breaks. Our DFT code, VASP or ABINIT gives the forces and stresses, and our own scripts fit the constants to them. Outside our DFT code they also relax the atoms, and they correct VASP's stress for its cutoff."}, "notes": ["Our DFT code strained the relaxed crystal, in r²SCAN+D3."], "values": {"bulk_modulus_in_GPa": 30, "shear_modulus_in_GPa": 11, "Young's_modulus_in_GPa": 30}, "structure": {"cell": {"a": 10.748}, "sites": [["Cs", "8c", 0.25, 0.25, 0.25], ["Ag", "4a", 0, 0, 0], ["Bi", "4b", 0.5, 0.5, 0.5], ["Cl", "24e", 0.2489, 0, 0]], "relaxed_in": "r²SCAN+D3", "starting_structure": "a measured one from the Crystallography Open Database"}, "notes_on_the_results": {"notes": ["Elastic constants in GPa (atoms relaxed under strains of about 1%): C₁₁ = 50.9, C₁₂ = 19.7, C₄₄ = 9.1.", "A polycrystal, by Hill's mean: bulk modulus 30.1 GPa, shear modulus 11.3 GPa, Young's modulus 30.2 GPa, Poisson's ratio 0.33."]}, "run_times": {"this_calculation": ["Our DFT code, r²SCAN+D3 relaxation in a fixed cell for the elastic constants, 3 runs (10 atoms, 4×4×4 k-mesh): from 5 s (1 step) to 45 s (4 steps) on 4 vCPUs, summing to 88 s."]}}